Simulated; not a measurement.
{"formula": "La12ZnSn3", "space_group": "P4/mmm", "property": "magnetic moments under pressure", "method": {"name": "r²SCAN, from cells of slightly less and more volume with the shape and atoms relaxed, at 0 K", "program": "dft", "known_error": "In our tests of r²SCAN on three strongly magnetic metals, the net moment's fall with pressure was within 12% of the measured one in two of them, but three times too small in YFe₂, and in 29 crystals whose d ln m/d ln V was 1 or more, another meta-GGA found no magnetic order in half, and typically differed by a factor of two in the rest."}, "notes": ["The values leave out spin–orbit coupling."], "caution": "The crystal's structure or ground state is in some doubt; see the notes after the results.", "values": {"log_moment_slope_with_log_volume": 11.6, "hydrostatic_bulk_modulus_GPa": 40.4}, "structure": {"cell": {"a": 5.037, "c": 20.036}, "sites": [["La", "1a", 0, 0, 0], ["La", "1b", 0, 0, 0.5], ["La", "2g", 0, 0, 0.2462], ["La", "4i", 0, 0.5, 0.1218], ["La", "4i", 0, 0.5, 0.3739], ["Zn", "1c", 0.5, 0.5, 0], ["Sn", "1d", 0.5, 0.5, 0.5], ["Sn", "2h", 0.5, 0.5, 0.2471]], "relaxed_in": "r²SCAN", "starting_structure": "a calculated one from the Alexandria database"}, "ground_state": {"method": "r²SCAN", "program": "dft", "energy_above_hull_meV_per_atom": 29, "magnetic_order": "ferromagnetic", "kind_of_order_is_decided_in_this_method": false}, "notes_on_the_results": {"notes": ["With 2% less and more volume (steps of 0.02 in ln V), and the shape and atoms relaxed, in the same magnetic order, the pressure changes by +0.84 and −0.78 GPa, which is a bulk modulus of 40.4 GPa. Each 1% of volume changes a by 0.31% and c by 0.38%.", "The integral of the spin density's size, which is 0.16 μB per atom, changes by −24.20% when squeezed and by +22.39% when stretched, so d ln m/d ln V is 11.65. The net moment changes by −0.546 and +0.508 μB per formula unit.", "The remaining notes are on the crystal's structure and ground state.", "The magnetic order is undecided, since the lowest states are too close to rank with confidence. DFT often gives a metal weak moments that the real one lacks, so this one's may not be real."]}, "run_times": {"this_property": ["r²SCAN relaxation in a fixed cell, 7 runs (16 atoms, 196 k-points, spin-polarised): from 1.9 min (1 step) to 7.5 min (4 steps) on 16 vCPUs (Intel Xeon), summing to 27 min."]}}